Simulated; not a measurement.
{"formula": "AsP2O7", "space_group": "P1", "property": "piezoelectric response", "method": {"name": "r²SCAN, from the Berry phases and stresses of strained cells, the Born charges and the vibrations at Γ, at 0 K", "program": "dft", "known_error": "In our tests of r²SCAN on three crystals like wurtzite, d₃₃ was 2 to 20% from the measured one, and a soft crystal's coefficients, or those whose electrons' and atoms' parts largely cancel, can be much further off."}, "notes": ["The coefficients are the independent ones of one domain, in Voigt's notation, with x along a and y in the plane of a and b. e is for a held strain, and d for a free crystal. Both change sign in the inverted crystal.", "The remaining notes are on the crystal's structure and ground state.", "The gap in r²SCAN is typically 20 to 30% too narrow, by our tests."], "values": {"largest_longitudinal_e_C_per_m2": 1.25, "largest_longitudinal_d_pC_per_N": 10.6, "largest_shear_d_pC_per_N": 20.9, "size_of_hydrostatic_d_pC_per_N": 9.6, "largest_longitudinal_g_mV_m_per_N": 124, "largest_thickness_coupling_k2_percent": 11.2, "largest_shear_thickness_coupling_k2_percent": 9.2, "largest_clamped_film_e31f_C_per_m2": 0.86, "largest_harvesting_figure_GPa": 8.0, "e_C_per_m2": {"e11": 0.75, "e12": 0.59, "e13": 0.44, "e14": -0.14, "e15": 0.37, "e16": 0.44, "e21": 0.07, "e22": 0.02, "e23": 0.05, "e24": 0.29, "e25": -0.14, "e26": 0.15, "e31": 0.25, "e32": 0.21, "e33": 0.32, "e34": 0.21, "e35": 0.35, "e36": 0.0}, "d_pC_per_N": {"d11": 2.4, "d12": 5.3, "d13": -1.2, "d14": -6.6, "d15": 10.8, "d16": 16.6, "d21": 0.0, "d22": 0.2, "d23": 0.7, "d24": 7.1, "d25": -3.3, "d26": 2.6, "d31": 0.9, "d32": 1.7, "d33": 4.3, "d34": 5.1, "d35": 5.5, "d36": -2.6}}, "structure": {"cell": {"a": 4.667, "b": 6.899, "c": 8.145, "alpha": 88.26, "beta": 89.16, "gamma": 72.87}, "sites": [["As", "1a", 0, 0, 0], ["As", "1a", 0.4807, 0.5653, 0.5154], ["P", "1a", 0.0272, 0.3782, 0.7637], ["P", "1a", 0.4215, 0.1995, 0.1957], ["P", "1a", 0.6228, 0.7565, 0.8367], ["P", "1a", 0.8432, 0.8276, 0.3274], ["O", "1a", 0.07, 0.1634, 0.8404], ["O", "1a", 0.0776, 0.8184, 0.4505], ["O", "1a", 0.1449, 0.1231, 0.1585], ["O", "1a", 0.3116, 0.4317, 0.7615], ["O", "1a", 0.331, 0.4066, 0.2543], ["O", "1a", 0.3778, 0.8229, 0.9667], ["O", "1a", 0.5118, 0.7703, 0.6611], ["O", "1a", 0.6045, 0.0475, 0.3353], ["O", "1a", 0.6259, 0.1647, 0.039], ["O", "1a", 0.6716, 0.6709, 0.3477], ["O", "1a", 0.7931, 0.5304, 0.8862], ["O", "1a", 0.8488, 0.8806, 0.8382], ["O", "1a", 0.8751, 0.3953, 0.5975], ["O", "1a", 0.9499, 0.8081, 0.1441]], "relaxed_in": "r²SCAN", "starting_structure": "a guess, made by putting other elements into another crystal's structure, and relaxing or resizing it with learned potentials"}, "ground_state": {"method": "r²SCAN", "program": "dft", "energy_above_hull_meV_per_atom": 3, "magnetic_order": "none"}, "notes_on_the_results": {"notes": ["Elastic constants, with the atoms free and no field: C₁₁ = 147, C₁₂ = 28.7, C₁₃ = 29.7, C₂₂ = 92.6, C₂₃ = 32.1, C₃₃ = 85.5, C₄₄ = 45.0, C₅₅ = 57.6 and C₆₆ = 30.7 GPa, among others.", "The longitudinal e is largest in size along (x, y, z) = (0.80, 0.33, 0.50), at +1.25 C/m². Of that, −0.03 comes from the electrons with the atoms held, and +1.28 from the atoms' shifts.", "A plate's most nearly longitudinal thickness vibration has a coupling k² of up to 11.2%, with the plate's normal along (x, y, z) = (0.64, 0.58, 0.49). Along it, the static permittivity with the cell held is 8.9, and the stiffness against stretching is 127 GPa. A shear thickness vibration's k² is up to 9.2%, with the normal along (x, y, z) = (−0.91, −0.10, 0.40). Its motion is along (x, y, z) = (−0.12, 0.93, 0.35), with an e of 0.42 C/m² in size and a stiffness at zero field of 20.9 GPa. The static permittivity along that normal is 9.4.", "In a film that its substrate holds in the plane, the transverse coefficient e₃₁,f, which is the charge on its faces for a stretch in the plane, is up to 0.86 C/m² in size, with the film's normal along (x, y, z) = (−0.93, 0.37, 0.06). With that normal, e₃₁,f is −0.86 C/m² for a stretch along (x, y, z) = (0.32, 0.87, −0.37), against −0.22 for one across that. Of the −0.86, +0.06 comes from the electrons with the atoms held, and −0.92 from the atoms' shifts, to which the vibration at 91 cm⁻¹ (71% O and 23% As, by kinetic energy) gives −0.67. The harvesting figure e₃₁,f²/ε is up to 8.0 GPa, with the normal along (x, y, z) = (−0.83, 0.49, 0.26), where e₃₁,f is 0.83 C/m² in size and the film's relative permittivity is 9.6.", "In size, the largest longitudinal d is 10.6 pC/N, along (x, y, z) = (0.78, 0.55, 0.30). The largest voltage coefficient g of a plate with electrodes on its faces, which is d over the free crystal's permittivity, both along its normal, is 124 mV m/N, along (x, y, z) = (−0.47, 0.58, 0.66). The largest shear coefficient of any cut is 20.9 pC/N in size, with the field along (x, y, z) = (−0.97, −0.08, 0.25), and the shear in a plane that contains the field. The hydrostatic coefficient, which is the polarisation that an equal pressure on all sides gives, is 9.6 pC/N in size."]}, "run_times": {"this_property": ["r²SCAN DFPT Γ-point phonons, permittivity and Born charges with their ground state (20 atoms, 48 k-points, further k-points of its own for the field's response): 76 s on 16 vCPUs (AMD EPYC).", "r²SCAN single point with Berry-phase polarisation, 13 runs (20 atoms, 72 k-points): 8 to 13 s each on 16 vCPUs (AMD EPYC), summing to 2.3 min.", "Together these used 58 vCPU-minutes."]}}